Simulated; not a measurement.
{"formula": "Ba3Cr2O8", "space_group": "R-3m", "property": "the electronic and static permittivities, Born charges and optical vibrations at Γ", "method": {"name": "the dielectric response, starting from the crystal as relaxed in r²SCAN", "program": "our DFT code", "run_in": "r²SCAN+U, with HSE06's ε∞", "as_run": ["In r²SCAN the gap is under 0.3 eV, so the crystal was relaxed again in r²SCAN+U, with a U of 1 eV on Cr. Its cell is then 0.1% larger, and its gap on the k-mesh is 0.44 eV."], "in_general": "Perturbation theory gives the electronic permittivity and, except in most magnets, the Born charges. Where it can't take the ground state's functional, another stands in. Harmonic vibrations give the ions' part. Against measurements, r²SCAN's electronic permittivity was typically 5% off (HSE06's 2%), at worst 31% high or 66% low, and the top frequency 3%. Across 120 crystals, r²SCAN's static permittivity was typically 4% off below 20, and 21% above. Our DFT code gives the electrons' response and force constants. A repeat uses VASP. Our own scripts take slopes where runs give only forces or Berry phases, impose symmetry and sum rules, find the modes, and apply Gonze and Lee's formulas.", "caveats": ["Our DFT code calculated the vibrations at Γ and the Born charges in r²SCAN+U, from the forces and the Berry phases with atoms moved, for the relaxed crystal, in its magnetic order and averaged over that order's domains. Perturbation theory here doesn't take that functional with spin, so the electronic permittivity is HSE06's, on the same structure. In our tests HSE06's electronic permittivity was 5% below the measured one in MnO, and 7 to 25% below PBEsol+U's in four oxides."]}, "notes": ["Our DFT code calculated the vibrations at Γ and the Born charges in r²SCAN+U, from the forces and the Berry phases with atoms moved, for the relaxed crystal, in its magnetic order and averaged over that order's domains. Perturbation theory here doesn't take that functional with spin, so the electronic permittivity is HSE06's, on the same structure. In our tests HSE06's electronic permittivity was 5% below the measured one in MnO, and 7 to 25% below PBEsol+U's in four oxides."], "values": {"electronic_permittivity": "3.71 (in HSE06, on the structure from r²SCAN+U)", "static_permittivity": 26.4, "refractive_index": "1.927 (in HSE06, on the structure from r²SCAN+U)", "birefringence": "0.009 (in HSE06, on the structure from r²SCAN+U)", "lowest_optical_vibration_at_Γ_in_cm⁻¹": "36 (in r²SCAN+U)", "highest_vibration_at_Γ_without_the_longitudinal_shift_in_cm⁻¹": "852 (in r²SCAN+U)", "highest_vibration_at_Γ_with_the_longitudinal_shift_in_cm⁻¹": 916}, "structure": {"cell": {"a": 5.745, "c": 21.393}, "sites": [["Ba", "3a", 0, 0, 0], ["Ba", "6c", 0, 0, 0.206], ["Cr", "6c", 0, 0, 0.407], ["O", "6c", 0, 0, 0.3284], ["O", "18h", 0.1608, 0.8392, 0.5657]], "relaxed_in": "r²SCAN", "starting_structure": "a measured one from the Crystallography Open Database"}, "notes_on_the_results": {"notes": ["In r²SCAN the gap is under 0.3 eV, so the crystal was relaxed again in r²SCAN+U, with a U of 1 eV on Cr. Its cell is then 0.1% larger, and its gap on the k-mesh is 0.44 eV.", "Electronic permittivity ε∞, with the ions held: 3.70 in the plane of a and b and 3.73 along c, with a mean of 3.71. Well below the gap and above the vibrations, the mean gives a refractive index of 1.927, and the birefringence is 0.009, with the higher index for a field along c.", "Born charges in e, as means over directions: Ba1 +2.72 (principal values +2.32, +2.92 and +2.92), Ba2 +3.09 (principal values +2.86, +2.86 and +3.55), Cr +3.51, O1 −1.86 (principal values −3.39, −1.09 and −1.09), O2 −2.03 (principal values −3.34, −1.40 and −1.37).", "Static permittivity, with the ions free and the cell held: 34.1 in the plane of a and b and 11.2 along c, with a mean of 26.4. Of the 22.7 that the ions add to the mean, 13.1 comes from the vibration at 36 cm⁻¹ (kinetic energy 62% Ba and 35% O) and 5.18 from that at 103 cm⁻¹ (56% Ba, 33% O and 11% Cr). The polar vibrations' mean frequency, weighted by what each adds and taken over inverse squares, is 46 cm⁻¹.", "Optical vibrations at Γ, without the longitudinal shift, run from 36 to 852 cm⁻¹, and number 36. The lowest one's kinetic energy is 62% Ba and 35% O, and the highest one's 94% O. With the field that a long polar wave brings, the highest frequency in any direction is 916 cm⁻¹, and that vibration's kinetic energy is 74% O and 26% Cr.", "A comparison in PBEsol, with a U of 2.8 eV on Cr, on the crystal relaxed again, gave no result. One of its runs stopped before its end."]}, "run_times": {"this_calculation": ["Our DFT code, r²SCAN+U single point, 3 runs (26 atoms, spin-polarised): from 12 s to 86 s (both of those: 32 k-points) on 16 vCPUs, summing to 2.3 min.", "Our DFT code, r²SCAN+U search for the lowest filling of the orbitals (26 atoms, 9 k-points, spin-polarised, light settings): 2.7 min on 4 vCPUs (AMD EPYC).", "Our DFT code, r²SCAN+U relaxation, 2 runs (26 atoms, spin-polarised): 2.9 min (120 k-points, 2 steps) and 3.8 min (50 k-points, 9 steps) on 16 vCPUs.", "Our DFT code, r²SCAN+U single point with band energies, 2 runs (26 atoms, 120 k-points, spin-polarised): 56 s (bands at 102 k-points) and 61 s (bands at 20 k-points) on 16 vCPUs (AMD EPYC).", "Our DFT code, r²SCAN+U finite-difference Γ-point phonons with their ground state, 2 runs (26 atoms, spin-polarised): 2.4 h (120 k-points) and 5.8 h (405 k-points) on 16 vCPUs (Intel Xeon).", "Our DFT code, r²SCAN+U single point with Berry-phase polarisation, 25 runs (26 atoms, 147 k-points, spin-polarised): 3.0 to 16 min each on 16 vCPUs, summing to 3.0 h.", "Our DFT code, HSE06 single point (26 atoms, 24 k-points, spin-polarised): 6.8 min on 16 vCPUs (AMD EPYC).", "Our DFT code, HSE06 DFPT permittivity and Born charges with their ground state (26 atoms, 24 k-points, spin-polarised): 47 min on 32 vCPUs (AMD EPYC).", "Our DFT code, PBEsol+U single point, 2 runs (26 atoms, 32 k-points, spin-polarised): 43 to 56 s each on 4 vCPUs (AMD EPYC).", "Our DFT code, PBEsol+U single point (26 atoms, 120 k-points, spin-polarised): 26 s on 16 vCPUs (AMD EPYC).", "Our DFT code, PBEsol+U search for the lowest filling of the orbitals (26 atoms, 9 k-points, spin-polarised, light settings): 2.1 min on 4 vCPUs (AMD EPYC).", "Our DFT code, PBEsol+U relaxation, 2 runs (26 atoms, spin-polarised): 46 s (120 k-points, 2 steps) and 2.4 min (50 k-points, 10 steps) on 16 vCPUs (AMD EPYC).", "Our DFT code, PBEsol+U single point with band energies, 2 runs (26 atoms, 120 k-points, spin-polarised): 25 s (bands at 20 k-points) and 46 s (bands at 102 k-points) on 16 vCPUs (AMD EPYC).", "Our DFT code, PBEsol+U DFPT Γ-point phonons, permittivity and Born charges with their ground state, unfinished (26 atoms, 120 k-points, spin-polarised): 6.3 h on 16 vCPUs (Intel Xeon).", "Together these used 309 vCPU-hours."]}}